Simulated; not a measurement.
{"material": "amorphous Al₃₈Zr₃₅Si₂₇ oxide", "nominal_atomic_percent": {"Al": 13.52, "O": 64.41, "Si": 9.61, "Zr": 12.46}, "how_its_cells_were_made": "The learned potential PET-MAD-S 1.6 cooled 6 melts of about 103 atoms (starting temperature 3700 to 4400 K) at 81 to 97 K/ps, with its pressure corrected to DFT's, to 45% of their starting temperature, and then to 300 K in a few ps. VASP, in r²SCAN+rVV10 without spin, then relaxed each glass's atoms and volume at 0 K. Springs kept the hot anions from pairing. So fast a quench leaves more disorder than a real glass has, and the composition may really crystallise or unmix.", "cell": "Number 2 of 6. One cell's values scatter about the glass's.", "atoms_in_the_cell": {"Al": 14, "O": 67, "Si": 10, "Zr": 13}, "structure": {"method": "A learned potential's quench, last relaxed in r²SCAN+rVV10 by our DFT code.", "cubic_cell_side_angstrom": 11.024, "positions_angstrom": {"Al": [[9.67, 0.37, 0.4], [3.56, 1.59, 2.95], [10.71, 3.3, 4.47], [0.88, 0.52, 4.52], [9.63, 8.79, 9.61], [4.21, 7.41, 7.31], [7.74, 9.07, 2.45], [3.7, 3.75, 9.3], [9.21, 5.03, 8.5], [1.06, 2.0, 1.77], [5.81, 1.24, 9.25], [6.99, 10.12, 10.88], [7.16, 10.66, 6.88], [8.73, 0.35, 4.26]], "O": [[10.92, 5.09, 4.76], [4.61, 0.17, 8.66], [9.01, 7.28, 5.0], [7.65, 4.0, 0.8], [0.68, 1.75, 7.72], [7.54, 1.11, 3.21], [1.44, 5.97, 10.38], [4.63, 2.43, 10.15], [10.52, 5.33, 7.42], [5.06, 8.49, 8.38], [0.79, 7.18, 6.07], [9.24, 3.22, 8.31], [0.75, 7.5, 3.2], [4.33, 3.73, 7.64], [5.54, 9.16, 10.81], [4.99, 1.57, 1.71], [7.97, 6.2, 8.71], [6.69, 0.83, 10.72], [1.84, 9.69, 4.14], [10.11, 4.72, 10.1], [8.33, 0.55, 5.95], [3.48, 8.25, 2.87], [0.38, 2.93, 0.32], [1.9, 1.12, 3.14], [8.17, 10.24, 1.18], [2.37, 9.65, 7.82], [1.59, 9.18, 1.43], [8.3, 7.39, 2.32], [10.98, 3.08, 2.74], [10.61, 5.83, 1.27], [2.83, 6.92, 8.27], [2.08, 3.26, 8.95], [3.38, 7.74, 10.73], [6.43, 6.71, 0.18], [9.18, 2.99, 5.22], [10.19, 7.24, 10.01], [5.44, 6.17, 7.5], [5.91, 2.17, 5.26], [5.32, 6.26, 2.43], [0.95, 2.3, 5.23], [2.77, 2.31, 1.19], [7.77, 9.02, 6.77], [6.36, 7.97, 4.89], [8.99, 1.87, 0.99], [4.36, 0.25, 3.98], [0.35, 0.46, 1.12], [3.93, 5.27, 10.07], [5.95, 9.07, 2.46], [8.2, 9.59, 4.11], [3.71, 8.2, 5.78], [3.54, 1.35, 6.25], [1.59, 10.21, 10.02], [0.73, 10.65, 6.12], [10.29, 9.42, 8.17], [3.66, 0.04, 0.11], [5.65, 10.58, 5.91], [10.31, 9.66, 0.01], [8.9, 4.88, 2.89], [6.36, 3.71, 3.03], [10.35, 0.42, 3.79], [7.0, 1.04, 7.98], [5.3, 4.73, 5.32], [7.88, 9.07, 9.71], [3.9, 3.02, 3.88], [6.93, 3.99, 7.26], [10.3, 0.9, 9.74], [1.86, 4.71, 6.39]], "Si": [[1.86, 8.61, 2.91], [0.52, 5.6, 6.23], [5.51, 4.65, 6.94], [2.87, 6.47, 9.82], [4.84, 0.91, 5.43], [3.98, 1.55, 0.42], [7.89, 8.39, 5.29], [0.83, 10.1, 0.4], [10.91, 6.06, 10.73], [5.38, 3.48, 4.3]], "Zr": [[8.15, 2.49, 6.76], [4.85, 7.75, 1.22], [7.09, 5.59, 1.95], [3.71, 9.75, 9.52], [9.74, 3.84, 1.25], [1.73, 8.87, 6.08], [0.02, 2.77, 9.37], [7.03, 2.09, 1.67], [9.99, 6.52, 3.4], [0.59, 10.8, 8.21], [4.88, 9.12, 4.28], [2.21, 2.79, 6.78], [6.61, 7.42, 9.3]]}}, "density": {"method": "The volume that VASP's r²SCAN+rVV10 gave after the learned potential's quench.", "known_error": "It was 4% from the measured density (root mean square) in 45 oxide glasses and dense films.", "g_per_cm3": 3.61}, "thermal_conductivity": {"method": "Calculated by the harmonic theory of Allen and Feldman, in r²SCAN+rVV10 without spin, by our plane-wave PAW DFT code. That relaxed the cell's atoms again at its volume, to 0.003 eV/Å, and found its force constants by perturbation theory, at 500 eV and Γ. They were interpolated to 4×4×4 wavevectors, with the long-ranged forces of the Born charges. A mode's diffusivity sums its couplings to the others by the heat flux, and we gave that sum's delta function a Gaussian's standard deviation of 1.3 meV, which is four spacings of the lower half of the modes. The modes have Bose–Einstein statistics, and the structure is frozen at every temperature. Anharmonicity, the long free paths of sound waves, any electrons' heat and a film's interfaces are left out.", "known_error": "It usually reads low, and it failed its check on films. For about 55 bulk oxide glasses at room temperature, it gave a median 0.8 of the measured value, and 0.65 to 1.1 for eight in ten. About a quarter of those were measured as diffusivities, which we multiplied by our own heat capacities. For 19 oxide and nitride films the median was 0.8 too, but that range was 0.5 to 1.6, and it predicted the changes between one laboratory's films no better than assuming none. In–Zn and In–Ga–Zn oxides read 0.45 to 0.75, and no oxide of Hf or Zr could be checked. Other temperatures are nearly unchecked, and the cold values can be much lower still, as Si₃N₄'s was at 100 K.", "at_300_k_w_per_m_k": 0.897, "along_x_y_and_z_at_300_k_w_per_m_k": [0.907, 0.876, 0.907], "by_temperature_w_per_m_k": {"100 K": 0.432, "150 K": 0.61, "200 K": 0.737, "250 K": 0.829, "300 K": 0.897, "400 K": 0.985, "500 K": 1.04, "600 K": 1.07}}, "dielectric_response": {"method": "Perturbation theory in r²SCAN+rVV10 by our DFT code, on a shifted 2×2×2 mesh, with the ions' part from the harmonic modes at Γ. One soft mode can dominate that part in a cell.", "known_error": "These weren't themselves checked against measurements. In 356 oxide cells both constants were a median 2% above those of a method in VASP, whose static constant erred by about 25% against measured oxides. That one was 1.6 to 1.8 times too high for five of nine films with much La or Zr, and only 0.4 to 0.6 of the four highest measured constants, those of Nb₂O₅, SrTa₂O₆, LaLuO₃ and a bismuth borate.", "electronic_dielectric_constant": 3.14, "static_dielectric_constant": 9.35, "mean_born_charges_e": {"Al": 2.88, "O": -1.99, "Si": 3.41, "Zr": 4.55}}, "run_times": ["r²SCAN+rVV10 relaxation, perturbation theory with a field and Allen–Feldman sums in our DFT code (104 atoms): 569 s on 16 vCPUs (AMD EPYC)."]}